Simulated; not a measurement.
{"formula": "K3NaMg2Cl8", "space_group": "P-3m1", "property": "electric field gradients and quadrupole couplings", "method": {"name": "r²SCAN+rVV10", "program": "dft", "known_error": "In our tests on 74 crystals, 83 quadrupole couplings of various elements lay typically 10% from the measured ones, and within 25% four times in five, though small ones can be far off."}, "notes": ["The gradients are for atoms at rest. Vzz is the tensor's principal value of largest size. A coupling is the size of eQVzz/h, for the isotope's tabulated quadrupole moment Q (Stone, IAEA, INDC(NDS)-0833, 2021). A site's number counts its element's sites in the structure's order.", "The remaining notes are on the crystal's structure and ground state.", "The gap of a halide in r²SCAN+rVV10 is typically 25 to 35% too narrow, by our tests."], "values": {"sites": {"K1": {"Vzz_1e21_V_per_m2": -1.39, "asymmetry": 0.0, "isotope": "39K", "quadrupole_coupling_size_MHz": 2.02, "highest_NQR_line_MHz": 1.01}, "K2": {"Vzz_1e21_V_per_m2": -1.84, "asymmetry": 0.0, "isotope": "39K", "quadrupole_coupling_size_MHz": 2.68, "highest_NQR_line_MHz": 1.34}, "Na": {"Vzz_1e21_V_per_m2": -0.34, "asymmetry": 0.0, "isotope": "23Na", "quadrupole_coupling_size_MHz": 0.846, "highest_NQR_line_MHz": 0.423}, "Mg": {"Vzz_1e21_V_per_m2": -1.27, "asymmetry": 0.0, "isotope": "25Mg", "quadrupole_coupling_size_MHz": 6.13, "highest_NQR_line_MHz": 1.84}, "Cl1": {"Vzz_1e21_V_per_m2": 5.09, "asymmetry": 0.0, "Vzz_axis": "along c (towards a neighbouring Mg)", "isotope": "35Cl", "quadrupole_coupling_size_MHz": 10.1, "highest_NQR_line_MHz": 5.03}, "Cl2": {"Vzz_1e21_V_per_m2": 4.16, "asymmetry": 0.33, "Vzz_axis": "at 14° to its shortest bond (to Mg)", "isotope": "35Cl", "quadrupole_coupling_size_MHz": 8.21, "highest_NQR_line_MHz": 4.18}}}, "structure": {"cell": {"a": 7.165, "c": 8.874}, "sites": [["K", "1a", 0, 0, 0], ["K", "2d", "1/3", "2/3", 0.3965], ["Na", "1b", 0, 0, 0.5], ["Mg", "2d", "1/3", "2/3", 0.8094], ["Cl", "2d", "1/3", "2/3", 0.065], ["Cl", "6i", 0.1659, 0.8341, 0.6917]], "relaxed_in": "r²SCAN+rVV10", "starting_structure": "a calculated one from the Alexandria database"}, "ground_state": {"method": "r²SCAN+rVV10", "program": "dft", "energy_above_hull_meV_per_atom": 86, "magnetic_order": "none"}, "notes_on_the_results": {"notes": ["By Löwdin's projections, Cl1's p orbital along the axis of Vzz holds 1.87 electrons, and the two across it 1.96 each on average; Cl2's p orbital along the axis of Vzz holds 1.89 electrons, and the two across it 1.95 each on average. These counts move charge from anions to cations, so they compare only between sites with like neighbours, and to about 0.03 electron. In our tests an imbalance of under 0.2 electron followed the gradient poorly."]}, "run_times": {"this_property": ["r²SCAN+rVV10 single point with electric field gradients (14 atoms, 135 k-points): 24 s on 4 vCPUs (Intel Xeon).", "r²SCAN+rVV10 single point (14 atoms, 135 k-points): 33 s on 4 vCPUs (Intel Xeon).", "Together these used 3.8 vCPU-minutes."]}}